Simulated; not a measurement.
{"material": "amorphous SiO₂/largely crystalline HfO₂ with an oxide layer of 75% Sc and 25% Sm", "family": "dipole layers between amorphous silica and largely crystalline hafnia", "design": {"dopant": "Sm", "codopant": "Sc", "share": 75}, "added_cations_1e14_per_cm2": {"Sc": 5.44, "Sm": 1.81}, "method": "Learned potentials made this structure. NEP89 quenched the two films, and PET-MAD relaxed them, and then, with every mass set to 25 u, melted the middle of the stack at 5000 K, held it at 3200 K for 4.5 ps, cooled it to 1400 K in 9 ps and then to 100 K, and relaxed it. r²SCAN in our DFT code at 500 eV (PAW, Γ point, dipole correction) then relaxed it for up to 12 steps, towards 0.12 eV/Å. Atoms tagged 0 stayed where the potentials put them, and those tagged 2 moved as one body. The undoped stacks' and crystalline oxides' values were calculated beforehand in our DFT code, with the same PAW files. A threshold shift is the vacuum step of a blank, which is the same stack with a layer of HfO₂, less this stack's. The learned potential is poor for open 4f shells, so it melted Y in place of Sm, and only the DFT relaxation tells the two apart. There Sm is trivalent, with its 4f electrons held in the core, so their levels are left out of the gap.", "check_against_measurements": "This method missed its check: for six elements, differences between mean shifts were 0.32 V off, where 0.25 was allowed and predicting no change gives 0.44. That supports a large change's direction, and not its size. The other quantities are unchecked. Measured with Sc alone, in other stacks: −0.05 V for a whole film of its oxide, with fixed charge taken out (Adachi et al., ECS Transactions 11(4), 157, 2007). No measured shift was compared for Sm.", "limits": "There is no silicon channel, gate metal or fixed charge, and the layer was put at the interface by hand. The potentials have no explicit long-range electrostatics. PET-MAD's energies favour large dipoles more than r²SCAN's do, so it probably exaggerates differences between layers. The slab's free faces can set its gap. The melt's height is fixed by an assumed volume for each oxide, which the added thickness mostly repeats.", "note": "This is one small glass. Its step scatters from glass to glass by 0.6 to 1.2 V, depending on the layer, so only the mean of many is a prediction. A state's shares are as our DFT code divides it among the atoms, and another division would give other shares.", "caution": "Some of these results are doubtful; see the notes after them.", "zero_of_the_shifts": "The blank only adds HfO₂ to HfO₂, which should shift nothing, yet its vacuum step lies 0.26 ± 0.05 V from that of the stack with no layer, for an unknown cause. So the zero of these shifts is unsure by about that much, and those from the blank were mostly more negative than the measured ones. This layer's mean shift is negative from the blank and positive from the stack with no layer, so the calculation doesn't show which way it moves a threshold.", "threshold_shift_of_all_cells_V": {"mean": -0.193, "standard_error": 0.064, "cells": 128, "mean_from_the_stack_with_no_layer": 0.072}, "r2SCAN": {"vacuum_step_hafnia_less_silica_eV": -1.238, "slab_gap_eV": 4.14, "highest_filled_state_shares": {"Si": 0.0, "O": 0.93, "Hf": 0.05, "Sc": 0.02, "Sm": 0.0}, "lowest_empty_state_shares": {"Si": 0.0, "O": 0.39, "Hf": 0.61, "Sc": 0.0, "Sm": 0.0}, "threshold_shift_V": -0.235, "largest_force_left_eV_per_angstrom": 0.183, "dopants": {"Sc": {"effective_coordination_number": 4.64, "oxygen_bond_angstrom": 2.05, "share_of_its_oxygens_on_Si": 0.4, "share_of_its_oxygens_on_Hf": 0.52}, "Sm": {"effective_coordination_number": 5.5, "oxygen_bond_angstrom": 2.328, "share_of_its_oxygens_on_Si": 0.17, "share_of_its_oxygens_on_Hf": 0.67}}, "Si_O_Si_bridges": 43, "oxygens_on_one_Si": 10, "O_O_bonds": 0}, "structure_from_the_learned_potentials": {"cell_angstrom": [10.5, 10.5, 29.0], "elements": "Si Si O O O O O Si O O Si O O O Si O O O Si O O Si Si O O O O Si O O O O Si O Si O Si O Si O O O O O Si O Si Si Si O O Si Si O O O O O O Si O O O O O Si O Si Si O Si O O O O Hf O Hf Hf Hf O O O O O O Hf Hf Hf O O O Hf Hf Hf O O O O O Hf O O O O Hf Hf O O Hf O Hf O O O Hf Hf O O O Hf Hf O O Hf O Hf Hf O Hf O Hf O O O O O O O O O O O O Sc O Sc O Sc Sm O Sc O O Sm O O Sc O O O O O Sc", "tags": "00011101010000001100100100011011000111101101111110000000010110110001011022212212211211211212211211212222111122221212121212111122212211111111222211111111111111111111", "positions_angstrom": [[7.484, 8.54, 6.212], [7.099, 0.85, 6.201], [1.597, 6.34, 5.87], [5.121, 0.401, 11.927], [5.576, 4.591, 12.244], [8.378, 0.098, 11.971], [4.735, 9.194, 8.879], [1.897, 9.464, 11.628], [6.748, 2.186, 5.335], [10.04, 1.824, 11.213], [2.865, 2.581, 6.338], [6.34, 3.605, 7.445], [8.898, 7.745, 6.259], [1.711, 3.65, 5.901], [1.023, 4.974, 6.512], [5.766, 0.5, 7.101], [3.053, 5.177, 12.256], [8.141, 4.089, 12.176], [5.43, 6.338, 5.976], [4.28, 2.982, 5.697], [6.688, 2.394, 11.122], [6.027, 9.98, 8.351], [9.657, 0.68, 8.031], [10.21, 4.447, 9.992], [5.428, 6.012, 7.591], [2.886, 7.628, 7.827], [1.308, 4.886, 8.114], [4.14, 4.083, 12.896], [1.631, 6.208, 10.279], [9.919, 5.189, 6.32], [6.548, 0.303, 9.635], [7.023, 1.547, 14.03], [6.574, 5.019, 8.228], [10.076, 2.051, 8.826], [5.82, 3.424, 5.904], [1.774, 2.732, 10.201], [5.681, 1.213, 10.646], [3.764, 2.613, 12.404], [3.142, 5.681, 10.63], [6.456, 7.503, 5.546], [4.395, 1.864, 9.911], [8.228, 2.396, 16.278], [7.07, 8.876, 7.761], [4.153, 6.894, 10.807], [6.808, 4.028, 11.3], [6.651, 4.735, 9.827], [6.993, 2.609, 15.24], [3.812, 1.011, 12.728], [9.634, 0.132, 10.97], [3.097, 2.569, 7.937], [2.08, 8.963, 5.741], [1.762, 10.338, 6.571], [2.645, 7.499, 6.222], [8.332, 1.097, 7.221], [2.472, 10.2, 8.015], [7.482, 9.965, 5.401], [10.321, 6.966, 8.271], [2.443, 8.956, 10.185], [4.007, 6.961, 5.533], [0.515, 5.711, 9.234], [2.5, 0.422, 12.008], [2.395, 1.121, 5.817], [9.44, 10.263, 9.376], [3.673, 4.421, 9.768], [0.201, 0.15, 6.901], [9.241, 6.435, 7.149], [7.943, 5.784, 7.841], [0.171, 2.858, 10.055], [3.154, 8.936, 8.749], [0.293, 9.671, 11.52], [3.222, 2.881, 9.486], [5.884, 4.93, 5.248], [5.532, 4.225, 21.735], [5.534, 7.725, 21.729], [8.06, 0.732, 21.929], [0.34, 7.732, 19.629], [8.057, 7.73, 21.926], [4.276, 0.725, 23.312], [2.26, 2.482, 18.0], [9.525, 4.228, 23.324], [2.806, 7.722, 21.919], [1.481, 9.461, 20.129], [3.949, 0.742, 14.282], [0.285, 0.738, 21.731], [1.624, 7.721, 18.066], [1.46, 6.018, 20.152], [4.277, 4.223, 23.318], [5.055, 4.532, 16.195], [7.912, 9.745, 18.064], [5.565, 2.477, 23.692], [6.36, 6.18, 16.21], [0.281, 4.225, 21.741], [9.526, 7.728, 23.313], [0.094, 4.467, 19.572], [2.855, 5.992, 18.153], [3.126, 2.471, 23.747], [3.566, 9.342, 16.289], [8.928, 3.912, 18.705], [0.317, 9.48, 23.675], [6.701, 9.553, 20.1], [1.694, 9.476, 22.208], [0.283, 7.724, 21.731], [2.81, 0.728, 21.922], [3.127, 9.473, 23.733], [9.61, 6.291, 19.105], [5.177, 0.803, 19.635], [5.104, 4.074, 19.644], [6.898, 4.171, 14.87], [8.376, 5.983, 23.746], [9.529, 0.729, 23.316], [5.536, 0.735, 21.733], [1.69, 2.475, 22.221], [6.186, 9.55, 15.678], [5.565, 9.476, 23.68], [4.144, 5.84, 19.684], [6.942, 5.978, 22.218], [0.122, 0.504, 19.607], [8.057, 4.228, 21.938], [9.041, 1.079, 18.553], [3.127, 5.978, 23.744], [5.551, 7.811, 19.63], [6.944, 9.48, 22.216], [1.163, 2.352, 16.44], [6.964, 7.951, 18.1], [4.811, 0.435, 16.018], [6.604, 2.456, 20.081], [4.274, 7.723, 23.308], [1.689, 5.972, 22.22], [8.378, 9.479, 23.744], [2.845, 9.44, 18.175], [0.316, 5.98, 23.692], [6.941, 2.479, 22.223], [4.153, 9.571, 19.737], [3.799, 3.948, 17.785], [9.486, 9.218, 19.31], [8.937, 9.948, 16.361], [6.692, 6.03, 20.043], [1.02, 2.462, 19.787], [4.243, 7.749, 18.1], [3.795, 0.928, 17.815], [8.378, 2.478, 23.752], [5.565, 5.977, 23.684], [0.317, 2.475, 23.695], [2.806, 4.224, 21.935], [6.954, 6.179, 14.16], [9.616, 1.16, 14.204], [3.8, 7.213, 12.741], [5.208, 7.233, 14.061], [8.547, 2.053, 12.753], [8.035, 9.753, 14.322], [6.309, 4.138, 17.978], [5.003, 7.774, 16.099], [8.124, 7.627, 14.083], [1.385, 4.496, 18.093], [7.737, 5.827, 18.101], [1.298, 0.374, 18.035], [5.566, 2.399, 16.038], [7.639, 2.493, 18.279], [6.409, 0.657, 17.982], [3.97, 2.44, 19.895], [2.329, 8.43, 12.768], [4.126, 4.24, 14.455], [3.698, 6.081, 16.335], [9.997, 1.304, 16.105]]}, "structure_after_r2SCAN": {"cell_angstrom": [10.5, 10.5, 29.0], "elements": "Si Si O O O O O Si O O Si O O O Si O O O Si O O Si Si O O O O Si O O O O Si O Si O Si O Si O O O O O Si O Si Si Si O O Si Si O O O O O O Si O O O O O Si O Si Si O Si O O O O Hf O Hf Hf Hf O O O O O O Hf Hf Hf O O O Hf Hf Hf O O O O O Hf O O O O Hf Hf O O Hf O Hf O O O Hf Hf O O O Hf Hf O O Hf O Hf Hf O Hf O Hf O O O O O O O O O O O O Sc O Sc O Sc Sm O Sc O O Sm O O Sc O O O O O Sc", "tags": "00011101010000001100100100011011000111101101111110000000010110110001011022212212211211211212211211212222111122221212121212111122212211111111222211111111111111111111", "positions_angstrom": [[7.484, 8.54, 6.212], [7.099, 0.85, 6.201], [1.597, 6.34, 5.87], [5.233, 0.548, 11.949], [5.438, 4.475, 12.128], [8.411, 0.236, 12.031], [4.735, 9.194, 8.879], [1.915, 9.412, 11.656], [6.748, 2.186, 5.335], [10.06, 1.911, 11.218], [2.865, 2.581, 6.338], [6.34, 3.605, 7.445], [8.898, 7.745, 6.259], [1.711, 3.65, 5.901], [1.023, 4.974, 6.512], [5.766, 0.5, 7.101], [2.823, 4.99, 12.139], [8.074, 4.249, 12.184], [5.43, 6.338, 5.976], [4.28, 2.982, 5.697], [6.822, 2.459, 11.019], [6.027, 9.98, 8.351], [9.657, 0.68, 8.031], [10.216, 4.474, 9.982], [5.428, 6.012, 7.591], [2.886, 7.628, 7.827], [1.308, 4.886, 8.114], [4.029, 4.119, 12.867], [1.614, 6.297, 10.24], [9.919, 5.189, 6.32], [6.518, 0.347, 9.612], [6.939, 1.989, 13.974], [6.574, 5.019, 8.228], [10.076, 2.051, 8.826], [5.82, 3.424, 5.904], [1.795, 2.765, 10.184], [5.733, 1.32, 10.629], [3.666, 2.589, 12.708], [3.086, 5.727, 10.666], [6.456, 7.503, 5.546], [4.43, 2.056, 10.005], [7.983, 2.735, 16.309], [7.07, 8.876, 7.761], [4.074, 6.873, 11.132], [6.775, 4.087, 11.277], [6.623, 4.808, 9.822], [6.818, 3.018, 15.201], [3.907, 0.983, 12.815], [9.645, 0.225, 10.998], [3.097, 2.569, 7.937], [2.08, 8.963, 5.741], [1.762, 10.338, 6.571], [2.645, 7.499, 6.222], [8.332, 1.097, 7.221], [2.472, 10.2, 8.015], [7.482, 9.965, 5.401], [10.321, 6.966, 8.271], [2.472, 8.945, 10.2], [4.007, 6.961, 5.533], [0.517, 5.733, 9.223], [2.644, 0.287, 12.116], [2.395, 1.121, 5.817], [9.413, 10.304, 9.407], [3.631, 4.557, 9.673], [0.201, 0.15, 6.901], [9.241, 6.435, 7.149], [7.943, 5.784, 7.841], [0.191, 2.891, 10.03], [3.154, 8.936, 8.749], [0.345, 9.798, 11.503], [3.231, 2.991, 9.462], [5.884, 4.93, 5.248], [5.238, 4.675, 21.794], [5.24, 8.175, 21.788], [7.766, 1.182, 21.989], [0.085, 8.162, 19.692], [7.763, 8.18, 21.986], [3.982, 1.175, 23.372], [2.015, 2.918, 18.064], [9.231, 4.677, 23.384], [2.512, 8.172, 21.979], [1.213, 9.902, 20.181], [4.147, 0.678, 14.34], [-0.009, 1.188, 21.79], [1.366, 8.147, 18.111], [1.224, 6.461, 20.208], [3.983, 4.673, 23.377], [4.815, 4.935, 16.207], [7.632, 10.173, 18.081], [5.272, 2.927, 23.752], [6.053, 6.6, 16.245], [-0.013, 4.675, 21.801], [9.232, 8.178, 23.373], [-0.138, 4.891, 19.648], [2.601, 6.418, 18.179], [2.832, 2.921, 23.806], [3.357, 9.789, 16.402], [8.722, 4.289, 18.767], [0.023, 9.93, 23.735], [6.413, 10.026, 20.149], [1.4, 9.926, 22.268], [-0.011, 8.174, 21.79], [2.516, 1.178, 21.981], [2.833, 9.923, 23.793], [9.381, 6.69, 19.223], [4.904, 1.248, 19.705], [4.867, 4.519, 19.691], [6.738, 4.602, 14.924], [8.082, 6.433, 23.805], [9.235, 1.179, 23.375], [5.242, 1.185, 21.792], [1.396, 2.925, 22.28], [6.084, 9.896, 16.0], [5.271, 9.926, 23.739], [3.863, 6.246, 19.718], [6.648, 6.428, 22.277], [-0.158, 0.925, 19.66], [7.763, 4.678, 21.998], [8.743, 1.482, 18.645], [2.833, 6.428, 23.803], [5.29, 8.242, 19.677], [6.65, 9.93, 22.276], [0.992, 2.787, 16.461], [6.728, 8.373, 18.224], [4.705, 0.813, 16.219], [6.344, 2.902, 20.129], [3.98, 8.172, 23.367], [1.395, 6.422, 22.28], [8.084, 9.929, 23.804], [2.57, 9.87, 18.241], [0.022, 6.43, 23.751], [6.648, 2.929, 22.282], [3.885, 9.998, 19.778], [3.561, 4.371, 17.784], [9.228, 9.624, 19.321], [8.796, 10.344, 16.469], [6.398, 6.426, 20.09], [0.765, 2.879, 19.85], [3.986, 8.142, 18.144], [3.536, 1.372, 17.907], [8.084, 2.928, 23.811], [5.271, 6.427, 23.744], [0.024, 2.925, 23.754], [2.512, 4.674, 21.995], [6.724, 6.588, 14.24], [9.53, 1.47, 14.283], [3.509, 6.995, 13.069], [5.011, 7.684, 14.084], [8.554, 2.27, 12.738], [7.881, 10.069, 14.397], [6.051, 4.524, 17.976], [4.716, 8.19, 16.117], [8.022, 7.898, 14.27], [1.148, 4.913, 18.16], [7.53, 6.25, 18.087], [1.009, 0.808, 18.072], [5.314, 2.81, 15.898], [7.392, 2.919, 18.325], [6.122, 1.134, 18.018], [3.713, 2.905, 19.958], [2.124, 8.285, 12.767], [4.044, 4.87, 14.284], [3.413, 6.483, 16.309], [9.836, 1.676, 16.184]]}, "notes_on_the_results": {"known_limit": "Where our DFT code holds a lanthanide's 4f shell in the core, it uses pslibrary's PAW files with an added f projector. That projector was set by agreement with VASP, so a repeat in VASP isn't wholly independent. "}, "run_times": ["melt and quench of 2 cells with the learned potential PET-MAD, 64 runs (164 atoms): 2,531 to 5,647 s each on 4 vCPUs (AMD EPYC, Intel Xeon).", "r²SCAN relaxation in our DFT code, 128 runs (164 atoms): 131 to 772 s each on 16 vCPUs (AMD EPYC, Intel Xeon).", "HSE06 single point in our DFT code, 4 runs (164 atoms): 539 to 1,003 s each on 16 vCPUs (AMD EPYC, Intel Xeon)."]}